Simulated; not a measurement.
{"series": "The I1 stacking fault on (0 0 0 1) in wurtzite AlN, by normal strain", "what_changes": "the normal strain", "about": "These values are gathered from the members' own records, and the series may have further members that aren't given here. A pair of members is compared in the methods that have both. The methods disagree on it if two put it in opposite orders, each by more than any stated margin, and it's otherwise too close to tell if one is within that margin. Signs are counted likewise. A percentage is null where the mean size is within the margin. Agreement between methods doesn't show that they're right.", "quantities": [{"quantity": "the fault's energy, in mJ/m²", "methods_and_checks": [{"for": ["−3% of normal strain", "+3% of normal strain"], "about": "r²SCAN relaxed a member in the DFT code, with plane waves and PAW, and any other functional is a single point on that structure, scaled to its own volume but for HSE06 and TASK. The strain lies along the normal, with the plane's lattice held. Every functional's energy is at r²SCAN's constant normal stress, and counts the work done against that, which is most of the strain's effect, so their agreement on it says little. Against measured intrinsic, I2 and single Shockley faults in 20 semiconductors, the median error was 10% (6 mJ/m²) in r²SCAN, 11% in HSE06, 18% in PBEsol and 29% in LDA. r²SCAN missed by a factor of 1.7 to 4.6 in ZnO, where it was low, and in GaN, InN, BeO, ZnS and ZnSe, where it was high. Other stackings' energies weren't checked. The effect of strain or of carriers hasn't been checked against measurements."}, {"for": ["none"], "about": "r²SCAN relaxed a member in the DFT code, with plane waves and PAW, and any other functional is a single point on that structure, scaled to its own volume but for HSE06 and TASK. Against measured intrinsic, I2 and single Shockley faults in 20 semiconductors, the median error was 10% (6 mJ/m²) in r²SCAN, 11% in HSE06, 18% in PBEsol and 29% in LDA. r²SCAN missed by a factor of 1.7 to 4.6 in ZnO, where it was low, and in GaN, InN, BeO, ZnS and ZnSe, where it was high. Other stackings' energies weren't checked."}], "members": [{"member": "−3% of normal strain", "r2SCAN": 158.0, "HSE06": 173.0, "PBEsol": 153.0, "LDA": 155.0}, {"member": "none", "r2SCAN": 106.0, "HSE06": 116.0, "PBEsol": 97.0, "LDA": 99.9}, {"member": "+3% of normal strain", "r2SCAN": 73.0, "HSE06": 80.8, "PBEsol": 64.2, "LDA": 66.9}], "agreement": {"margin": 2.0, "all methods": {"on_each_member's_sign": {"agree": 3, "disagree": 0}, "on_each_pair's_order": {"agree": 3, "disagree": 0}}, "HSE06 against r2SCAN": {"on_each_member's_sign": {"agree": 3, "disagree": 0}, "on_each_pair's_order": {"agree": 3, "disagree": 0}, "mean_difference": 10.9, "mean_absolute_difference_as_percent_of_the_mean_size": 9.7, "mean_absolute_difference_in_changes_between_members_as_percent_of_their_mean_size": 8.5}, "PBEsol against r2SCAN": {"on_each_member's_sign": {"agree": 3, "disagree": 0}, "on_each_pair's_order": {"agree": 3, "disagree": 0}, "mean_difference": -7.6, "mean_absolute_difference_as_percent_of_the_mean_size": 6.8, "mean_absolute_difference_in_changes_between_members_as_percent_of_their_mean_size": 4.7}, "LDA against r2SCAN": {"on_each_member's_sign": {"agree": 3, "disagree": 0}, "on_each_pair's_order": {"agree": 3, "disagree": 0}, "mean_difference": -5.07, "mean_absolute_difference_as_percent_of_the_mean_size": 4.5, "mean_absolute_difference_in_changes_between_members_as_percent_of_their_mean_size": 3.6}}}, {"quantity": "the narrowing of the gap in the repeated cell, in eV", "methods_and_checks": [{"for": ["−3% of normal strain", "+3% of normal strain"], "about": "Repeating the fault confines an edge that it doesn't bind, which lessens a narrowing or makes it negative. A lone fault has no such part. r²SCAN relaxed a member in the DFT code, with plane waves and PAW, and any other functional is a single point on that structure, scaled to its own volume but for HSE06 and TASK. Against 12 measured falls of an exciton's energy at stacking faults, HSE06's narrowing had a median error of 23% (0.03 eV). It was within 15% for six of seven faults in 4H-SiC and 78% too large for the (4,1) fault, and 31 to 52% too small in GaN, ZnO and GaAs. Other boundaries' levels weren't checked. Cells half as long again moved five narrowings by 0.02 eV (14%) on average, and more than doubled 3C-SiC's, which is polar. The effect of strain or of carriers hasn't been checked against measurements."}, {"for": ["none"], "about": "Repeating the fault confines an edge that it doesn't bind, which lessens a narrowing or makes it negative. A lone fault has no such part. r²SCAN relaxed a member in the DFT code, with plane waves and PAW, and any other functional is a single point on that structure, scaled to its own volume but for HSE06 and TASK. Against 12 measured falls of an exciton's energy at stacking faults, HSE06's narrowing had a median error of 23% (0.03 eV). It was within 15% for six of seven faults in 4H-SiC and 78% too large for the (4,1) fault, and 31 to 52% too small in GaN, ZnO and GaAs. Other boundaries' levels weren't checked. Cells half as long again moved five narrowings by 0.02 eV (14%) on average, and more than doubled 3C-SiC's, which is polar."}], "members": [{"member": "−3% of normal strain", "HSE06": 0.239, "r2SCAN": 0.174, "TASK": 0.348}, {"member": "none", "HSE06": 0.051, "r2SCAN": 0.051, "TASK": 0.066}, {"member": "+3% of normal strain", "HSE06": 0.077, "r2SCAN": 0.077, "TASK": 0.094}], "agreement": {"margin": 0.01, "all methods": {"on_each_member's_sign": {"agree": 3, "disagree": 0}, "on_each_pair's_order": {"agree": 3, "disagree": 0}}, "r2SCAN against HSE06": {"on_each_member's_sign": {"agree": 3, "disagree": 0}, "on_each_pair's_order": {"agree": 3, "disagree": 0}, "mean_difference": -0.0217, "mean_absolute_difference_as_percent_of_the_mean_size": 17.7, "mean_absolute_difference_in_changes_between_members_as_percent_of_their_mean_size": 34.6}, "TASK against HSE06": {"on_each_member's_sign": {"agree": 3, "disagree": 0}, "on_each_pair's_order": {"agree": 3, "disagree": 0}, "mean_difference": 0.047, "mean_absolute_difference_as_percent_of_the_mean_size": 38.4, "mean_absolute_difference_in_changes_between_members_as_percent_of_their_mean_size": 50.0}}}]}